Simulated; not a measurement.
{"formula": "YCo2", "space_group": "P6/mmm", "property": "relaxed structure and formation energy", "method": {"name": "r²SCAN", "program": "dft", "known_error": "On magnetic metals in our tests, it missed measured formation enthalpies by 0.08 eV per atom and volumes by 2% on average. Its competing phases and elements may have used any of our builds. Put on one zero, their energies agreed within 0.13 meV per atom in nine of ten, but about one magnetic run in fifty ended in another state."}, "notes": ["A learned potential took the relaxation's first steps, and DFT finished it. No distortion of lower symmetry was looked for, except any that an order of spins or orbitals brings, so the crystal may be unstable against one.", "The hull is built from a list of measured and predicted phases of these elements, in the same method. Most of those were relaxed by a learned potential and then loosely by DFT, which in a few left the potential's cell as it was.", "In our tests the cohesive energies of 22 transition metals missed by 0.4 eV per atom on average, and a compound carries its elements' errors in proportion.", "The states at the Fermi level are averaged over about 0.1 eV.", "The formation energy is relative to hcp Y (ferromagnetic in r²SCAN, unlike the real metal; the moments lower that metal by about 40 meV per Y atom) and ferromagnetic fcc Co (lower in r²SCAN than its usual form).", "r²SCAN puts the magnetic metals Cr, Fe and Co too low in energy beside many of their compounds, so one that has been made can seem unstable, most of all where that element is among its competing phases. In our tests, the formation energies of CoSb, Co₂P, Zr₂Co, HfCo₂, FeGe, FeSi and Cr₃Si lay about 0.1 to 0.2 eV per atom above measured ones, but those of Pt's alloys with Cr or Fe (CrPt₃, FePt, FePt₃ and Fe₃Pt) lay about as far below.", "r²SCAN can give a metal moments that are too large, or that the real one lacks, and can choose the wrong order."], "values": {"formation_energy_eV_per_atom": -0.111, "energy_above_hull_meV_per_atom": 23, "cohesive_energy_eV_per_atom": 4.64, "band_gap_eV": 0.0, "states_at_fermi_level_per_eV_per_atom": 0.26, "unenhanced_sommerfeld_coefficient_mJ_per_K2_per_mol_of_atoms": 0.62, "density_g_per_cm3": 6.51, "volume_Å3_per_atom": 17.57, "magnetic_order": "antiferromagnetic", "kind_of_order_is_decided_in_this_method": true, "net_moment_μB_per_formula_unit": 0.0, "dimensions_of_bonding": 3, "is_polar": false, "nearest_neighbours_Å": {"Co–Co": 2.24, "Y–Co": 3.02}, "neighbours": {"Y": "12 Co at 3.02 Å", "Co": "3 Co at 2.24 Å and 6 Y at 3.02 Å"}, "shortest_distances_of_other_pairs_Å": {"Y–Y": 3.88}, "lowest_mixture_of_other_formulas": [{"formula": "Y3Co8", "space_group": "Im-3m", "share_of_atoms": 0.733, "formation_energy_eV_per_atom": -0.14, "structure_is_by_analogy": true}, {"formula": "YCo", "space_group": "R-3m", "share_of_atoms": 0.267, "formation_energy_eV_per_atom": -0.116, "structure_is_from": "the Materials Project"}], "energy_above_that_mixture_meV_per_atom": 23}, "measured": ["Measured on YCo2 (Fd-3m): Sommerfeld coefficient 12.1 mJ/(K² mol of atoms).", "Measured on YCo2 (Fd-3m): band gap 0 eV (a metal, no gap).", "Measured on YCo2 (amorphous): saturation moment per atom 1.07 μB (approximate, moment per Co atom).", "Measured on YCo2 (amorphous): saturation moment per atom 1.07 μB (per Co atom, extrapolated to 0 K).", "Measured on YCo2 (Fd-3m): volume 15.65 Å³/atom (diffraction)."], "structure": {"cell": {"a": 3.881, "c": 4.041}, "sites": [["Y", "1a", 0, 0, 0], ["Co", "2d", "1/3", "2/3", 0.5]], "relaxed_in": "r²SCAN", "before_relaxation": {"source": "a calculated one from the Alexandria database", "space_group": "P6/mmm", "cell": {"a": 3.844, "c": 4.061}, "sites": [["Y", "1a", 0, 0, 0], ["Co", "2d", "1/3", "2/3", 0.5]]}}, "notes_on_the_results": {"notes": ["Another structure of this formula, a measured one (COD 1540801) in space group Fd-3m, lies 28 meV per atom above the crystal.", "It has no gap, as the valence and conduction bands overlap, by at least 0.38 eV."]}, "run_times": {"relaxation_and_ground_state": ["The learned potential PET-OMat, first guess at the structure, which DFT may not use (3 atoms): 8 s on 4 vCPUs (AMD EPYC).", "r²SCAN single point, 9 runs: from 5 s (3 atoms, 6×6×6 k-mesh, spin-polarised) to 19 s (6 atoms, 500 k-points, spin-polarised, light settings) on 4 vCPUs (AMD EPYC), summing to 1.8 min.", "r²SCAN relaxation (3 atoms, 900 k-points, spin-polarised, 6 steps): 12 s on 4 vCPUs (AMD EPYC).", "r²SCAN relaxation, 2 runs (spin-polarised, 5 steps): 11 s (6 atoms, 500 k-points) and 14 s (3 atoms, 4,624 k-points) on 16 vCPUs (AMD EPYC).", "r²SCAN single point, 2 runs (spin-polarised, light settings): 16 s (6 atoms, 500 k-points) and 50 s (3 atoms, 10×10×10 k-mesh) on 4 vCPUs (AMD EPYC).", "r²SCAN single point with band energies, 2 runs (6 atoms, 1,014 k-points, spin-polarised): 12 s (bands at 185 k-points) and 17 s (bands at 511 k-points) on 16 vCPUs (AMD EPYC).", "r²SCAN single point with band energies, 2 runs (6 atoms, 1,014 k-points, spin-polarised): 17 s (bands at 36 k-points) and 21 s (bands at 51 k-points) on 4 vCPUs (AMD EPYC).", "Together these used 30 vCPU-minutes."]}}